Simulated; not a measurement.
{"formula": "AgInSe2", "space_group": "R3m", "property": "orbital make-up of the electronic states", "method": {"name": "r²SCAN+rVV10, with Löwdin's projections of the states", "program": "our DFT code", "known_error": "In our tests on 61 crystals, our DFT code and VASP agreed within 0.05 eV on a centre and 1 point on a share nine times in ten, but another choice of orbitals often changes a share by 10 to 60% of itself, and typically moves a centre by 0.1 eV, or by 0.3 for an early metal's d and 0.7 for a metal's p."}, "notes": ["Our DFT code projects the states on free atoms' orbitals, made orthogonal by Löwdin's method, and our own script averages over energy, so counts and shares are approximate.", "A shell's centre is the mean energy of the middle 80% of its filled states, over all its element's atoms, and its marks are the means around their 10% and 90% points. Its count includes its share of the bonds, so a formally empty shell has one too.", "Energies are from the Fermi level, and states are counted down to −12 eV, or −17 for In 5s, In 5p and Se 4p. A shell may have gaps between its marks, so its centre is a mean and needn't be a level. Weight in a distant band can pull a mark far out, and the centre too.", "Densities of states are of both spins, and are converged to about 5%, except beside narrow peaks and in dips. Those at the Fermi level are averaged over about 0.1 eV, so beside a steep edge they take in its tail.", "The rest of the states lies in shells that aren't named, such as most elements' outer s, or in no orbital, as between the atoms. Most metals' empty p shells aren't projected on, so their neighbours' counts and shares take in part of that weight.", "These states are calculated without spin–orbit coupling, which would split In 5p and Se 4p.", "The remaining notes are on the crystal's structure and ground state.", "r²SCAN+rVV10 puts Cu's and Ag's filled d levels too high, so such a compound's gap is typically 0.6 to 1.1 eV too narrow, and can close."], "values": {"filled_shells": {"Ag 4d": {"electrons_per_atom": 9.8, "centre_eV": -3.89, "lower_mark_eV": -5.0, "upper_mark_eV": -2.0}, "In 5s": {"electrons_per_atom": 1.1, "centre_eV": -6.81, "lower_mark_eV": -12.2, "upper_mark_eV": -3.7}, "In 5p": {"electrons_per_atom": 1.5, "centre_eV": null, "lower_mark_eV": null, "upper_mark_eV": -2.4}, "Se 4p": {"electrons_per_atom": 4.6, "centre_eV": -3.62, "lower_mark_eV": -6.0, "upper_mark_eV": -1.2}}, "states_at_the_fermi_level_per_eV_per_atom": 0.18, "mean_states_per_eV_per_atom_in_ranges_from_the_fermi_level": {"−1.5 to 0 eV": 0.33, "−0.3 to 0 eV": 0.18, "0 to 0.3 eV": 0.11, "0 to 1.5 eV": 0.24}, "shares_at_the_fermi_level_percent": {"Se 4p": 59, "Ag 4d": 22, "In 5s": 8, "In 5p": 6, "the rest": 5}, "states_at_the_fermi_level_per_eV_per_atom_of_its_element": {"Ag 4d": 0.16, "In 5s": 0.058, "In 5p": 0.045, "Se 4p": 0.22}}, "structure": {"cell": {"a": 4.316, "c": 20.672}, "sites": [["Ag", "3a", 0, 0, 0], ["In", "3a", 0, 0, 0.4814], ["Se", "3a", 0, 0, 0.36], ["Se", "3a", 0, 0, 0.8666]], "relaxed_in": "r²SCAN+rVV10", "starting_structure": "a calculated one from the Alexandria database"}, "ground_state": {"method": "r²SCAN+rVV10", "program": "our DFT code", "energy_above_hull_meV_per_atom": 84, "magnetic_order": "none"}, "notes_on_the_results": {"notes": ["Part of In 5p lies far down, among the s bands, which pull its lower mark down to −13.9 eV, and can pull its centre too, which comes out at −6.07 eV, so neither is given as a value.", "Within 1.5 eV of the Fermi level the density of states, per eV and atom and averaged over about 0.1 eV, is highest (0.73) at the lower end of that range. Within 1.5 eV of the Fermi level it is lowest (0.078) at +0.25 eV.", "The remaining notes are on the crystal's structure and ground state.", "The crystal lies 84 meV per atom above another structure of this formula, a measured one (COD 1509409) in space group I-42d."]}, "run_times": {"this_property": ["Our DFT code, r²SCAN+rVV10 single point with density of states (4 atoms, 10×10×10 k-mesh, 18×18×18 k-mesh for the density of states): 21 s on 16 vCPUs (AMD EPYC)."]}}